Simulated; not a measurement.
{"formula": "Au5Ge2Sb2", "space_group": "C2/m", "property": "electric field gradients and quadrupole couplings", "method": {"name": "r²SCAN", "program": "dft", "known_error": "These runs use's own PAW data, which differ from the ground state's."}, "notes": ["The gradients are for atoms at rest. Vzz is the tensor's principal value of largest size. A coupling is the size of eQVzz/h, for the isotope's tabulated quadrupole moment Q (Stone, IAEA, INDC(NDS)-0833, 2021). A site's number counts its element's sites in the structure's order.", "Spin–orbit coupling is left out, which can move the gradients at and beside Au and Sb. In our tests it moved some heavy elements' by next to nothing, and Bi's in Bi₂Se₃ by over half."], "caution": "Some of these results are doubtful; see the notes after them.", "values": {"sites": {"Au1": {"Vzz_1e21_V_per_m2": 16.3, "asymmetry": 0.08, "Vzz_axis": "at 74° to its shortest bond (to Sb)", "isotope": "197Au", "quadrupole_coupling_size_MHz": 215, "highest_NQR_line_MHz": 108}, "Au2": {"Vzz_1e21_V_per_m2": 13.4, "asymmetry": 0.82, "Vzz_axis": "along b", "isotope": "197Au", "quadrupole_coupling_size_MHz": 177, "highest_NQR_line_MHz": 97.8}, "Au3": {"Vzz_1e21_V_per_m2": -9.49, "asymmetry": 0.99, "isotope": "197Au", "quadrupole_coupling_size_MHz": 126, "highest_NQR_line_MHz": 72.3}, "Ge": {"Vzz_1e21_V_per_m2": 4.11, "asymmetry": 0.87, "isotope": "73Ge", "quadrupole_coupling_size_MHz": 19.5, "highest_NQR_line_MHz": 3.04}, "Sb": {"Vzz_1e21_V_per_m2": 11.8, "asymmetry": 0.16, "isotope": "121Sb", "quadrupole_coupling_size_MHz": 155, "highest_NQR_line_MHz": 46.1}}}, "structure": {"cell": {"a": 12.621, "b": 4.194, "c": 8.942, "beta": 120.76}, "sites": [["Au", "2a", 0, 0, 0], ["Au", "4i", 0.0849, 0, 0.7638], ["Au", "4i", 0.3799, 0, 0.6506], ["Ge", "4i", 0.1365, 0, 0.5246], ["Sb", "4i", 0.3429, 0, 0.9393]], "relaxed_in": "r²SCAN", "starting_structure": "a calculated one from the Alexandria database"}, "ground_state": {"method": "r²SCAN", "program": "dft", "energy_above_hull_meV_per_atom": 129, "magnetic_order": "none"}, "notes_on_the_results": {"notes": ["By Löwdin's projections in the DFT code, Au1's d orbitals hold 9.62 electrons, and dxy + dx²−y² − (dxz + dyz)/2 − dz² is −0.11, with z along the axis of Vzz; Au2's d orbitals hold 9.65 electrons, and dxy + dx²−y² − (dxz + dyz)/2 − dz² is −0.13, with z along the axis of Vzz; Au3's d orbitals hold 9.62 electrons, and dxy + dx²−y² − (dxz + dyz)/2 − dz² is +0.02, with z along the axis of Vzz. These counts move charge from anions to cations, so they compare only between sites with like neighbours, and to about 0.03 electron. A positive imbalance makes Vzz more positive, but uneven p orbitals, which aren't counted, often outweigh it.", "The gradient at Au1, Au2 and Au3 is less sure than the known error says. Those of linear gold(I) were 11 to 38% too small, and those of square-planar gold(III) up to 1.9 mm/s off, most of all where the measured one is near zero.", "At Ge and Sb, a coarser mesh of k-points may change the gradient by up to a quarter, or by 0.04 × 10²¹ V/m² where it is small.", "Where the asymmetry is near 1, Vzz's sign and axis say little."]}, "run_times": {"this_property": ["r²SCAN single point with electric field gradients (9 atoms, 2,112 k-points): 40 s on 16 vCPUs (Intel Xeon).", "r²SCAN single point with electric field gradients on a coarser k-mesh as a check (9 atoms, 945 k-points): 67 s on 4 vCPUs (Intel Xeon).", "r²SCAN single point (9 atoms, 450 k-points): 38 s on 16 vCPUs (Intel Xeon).", "Together these used 25 vCPU-minutes."]}}